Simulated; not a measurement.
{"formula": "Li4TeS", "space_group": "P4/mmm", "property": "spin–orbit splittings at the band edges", "method": {"name": "r²SCAN with spin–orbit coupling", "program": "dft", "known_error": "In our tests on 11 semiconductors with no atom heavier than tellurium, r²SCAN's split-off energies were typically 5% under the measured ones (in Carrier and Wei, arXiv:cond-mat/0403409), while its gaps are usually too narrow, and its spin splittings have had only one test against measurement (Sakano et al., arXiv:1205.3005)."}, "notes": ["The bands, and so the gap, were made self-consistent with spin–orbit coupling, with no atom moved.", "The crystal has an inversion, which with time reversal keeps every level twofold, so no band's spins are split.", "The remaining notes are on the crystal's structure and ground state.", "The gap in r²SCAN is typically 20 to 30% too narrow, by our tests.", "With spin–orbit coupling a gap in r²SCAN is usually too narrow, so it needn't be nearer the real one than the gap without."], "caution": "Some of these results are doubtful; see the notes after them.", "structure": {"cell": {"a": 4.295, "c": 6.191}, "sites": [["Li", "4i", 0, 0.5, 0.2735], ["Te", "1a", 0, 0, 0], ["S", "1d", 0.5, 0.5, 0.5]], "relaxed_in": "r²SCAN", "starting_structure": "a calculated one from the Alexandria database"}, "values": {"r²SCAN_gap_without_the_coupling_eV": 2.76, "r²SCAN_gap_with_the_coupling_eV": 2.55, "valence_top_at": "Γ", "conduction_bottom_at": "Γ", "valence_spin_splitting_meV": 0, "valence_spin_splitting_coefficient_α_eV_Å": 0, "conduction_spin_splitting_meV": 0, "conduction_spin_splitting_coefficient_α_eV_Å": 0}, "ground_state": {"method": "r²SCAN", "program": "dft", "energy_above_hull_meV_per_atom": 45, "magnetic_order": "none"}, "notes_on_the_results": {"notes": ["Without the coupling, the valence edge at Γ has three levels within 381 meV. With it, the second pair of levels there lies 255 meV lower than the first, and the third 790 meV lower. The closest fit to one threefold level has a split-off energy of 574 meV. That doesn't count as a value, since levels so far apart may be unrelated, and fit by chance.", "Without the coupling, the conduction edge isn't a threefold level that lies clear of the other bands, so it gets no split-off energy."]}, "run_times": {"this_property": ["r²SCAN+SOC single point with band energies (6 atoms, 72 k-points, with a search for the band edges over many further k-points): 4 s on 16 vCPUs (Intel Xeon)."]}}